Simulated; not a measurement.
{"material": "amorphous C₇₈Si₁₂N₁₀ at 2.851 g/cm³", "nominal_atomic_percent": {"C": 78.0, "N": 10.0, "Si": 12.0}, "how_its_cells_were_made": "Learned potentials (NEPs) cooled 6 melts of about 100 atoms (starting temperature 4600 to 5200 K) at 11 to 180 K/ps, at the stated density. Of several coolings of each, the amorphous one of lowest energy was annealed by the learned potential PET-MAD. The amorphous ones were 6 from NEP89. VASP, in r²SCAN+rVV10 without spin, then relaxed each glass's atoms at 0 K. Springs hindered gas molecules from forming while it was hot. The density is an input. So fast a quench leaves far more dangling bonds than a real film has, and the composition may really crystallise or unmix.", "caution": "Some of these results are doubtful; see the notes after them.", "cell": "Number 4 of 6. One cell's values scatter about the glass's.", "atoms_in_the_cell": {"C": 78, "N": 10, "Si": 12}, "structure": {"method": "A learned potential's quench, last relaxed in r²SCAN+rVV10 by our DFT code.", "cubic_cell_side_angstrom": 9.373, "positions_angstrom": {"C": [[1.29, 7.82, 7.67], [6.56, 7.62, 5.63], [0.43, 2.13, 1.27], [8.01, 0.95, 8.88], [3.55, 4.53, 4.26], [2.59, 5.12, 8.34], [3.01, 2.34, 5.79], [4.64, 5.45, 3.97], [4.23, 9.33, 6.69], [8.12, 5.94, 6.53], [3.71, 5.94, 7.61], [8.22, 3.77, 5.58], [5.94, 1.3, 7.54], [1.15, 5.39, 7.84], [6.75, 8.46, 6.71], [2.98, 3.69, 7.9], [3.53, 7.08, 5.42], [6.66, 1.4, 2.6], [4.37, 6.84, 4.36], [2.33, 5.26, 0.44], [0.1, 0.69, 1.63], [7.18, 2.16, 1.44], [3.67, 1.44, 6.82], [1.69, 0.41, 7.43], [3.09, 2.19, 4.39], [3.02, 4.72, 5.58], [5.47, 0.83, 2.68], [3.23, 5.97, 6.19], [0.71, 9.0, 8.35], [5.83, 1.8, 4.78], [1.09, 0.52, 5.09], [3.16, 8.46, 5.85], [5.13, 3.17, 0.15], [0.71, 2.95, 7.65], [3.35, 3.3, 3.59], [6.28, 2.41, 0.25], [6.01, 5.54, 8.29], [4.92, 2.29, 7.12], [1.76, 2.73, 0.59], [3.67, 3.07, 2.16], [5.6, 2.72, 5.81], [5.6, 6.9, 8.61], [3.35, 0.83, 3.89], [7.01, 6.26, 5.59], [2.19, 8.48, 6.95], [8.34, 1.61, 4.58], [4.54, 3.48, 8.1], [3.42, 0.33, 8.92], [6.82, 1.58, 8.57], [4.65, 3.71, 1.47], [2.43, 9.2, 4.68], [4.36, 7.26, 8.2], [2.02, 2.62, 8.44], [9.04, 7.11, 1.3], [0.33, 4.28, 7.49], [7.81, 5.77, 4.48], [5.77, 0.1, 6.88], [1.7, 4.2, 1.02], [4.91, 0.69, 4.06], [2.72, 1.3, 8.01], [7.6, 4.33, 4.4], [8.61, 2.45, 5.68], [0.79, 4.29, 2.11], [8.46, 1.49, 0.83], [0.04, 9.33, 2.99], [8.65, 6.98, 7.25], [0.04, 3.19, 2.24], [4.98, 4.89, 7.51], [0.02, 0.74, 4.22], [0.17, 2.09, 6.67], [3.93, 8.71, 8.12], [8.62, 9.23, 8.21], [7.05, 1.78, 3.96], [8.67, 4.65, 6.57], [8.01, 8.27, 7.4], [0.6, 6.62, 7.69], [0.96, 1.01, 6.36], [2.84, 3.58, 6.37]], "N": [[4.89, 0.13, 1.65], [6.57, 7.9, 2.85], [7.13, 5.07, 8.72], [7.04, 5.18, 1.94], [2.29, 8.41, 1.55], [4.5, 6.65, 1.64], [2.83, 2.17, 1.44], [8.69, 6.5, 3.82], [1.93, 6.57, 3.08], [6.48, 7.48, 0.13]], "Si": [[3.28, 0.52, 1.36], [5.59, 8.23, 4.24], [7.67, 3.64, 2.63], [0.71, 8.59, 0.72], [5.34, 5.23, 2.24], [8.23, 7.91, 2.83], [1.74, 8.3, 3.25], [7.61, 6.17, 0.6], [5.84, 4.58, 5.57], [0.43, 5.96, 2.61], [5.58, 7.98, 1.47], [2.83, 6.66, 1.57]]}}, "density": {"method": "It's an input.", "g_per_cm3": 2.85}, "pressure": {"method": "The static pressure at that density, in r²SCAN+rVV10 by our DFT code.", "known_error": "It was within 1.5 GPa of VASP's in 19 films. It depends on the quench, and isn't a prediction of a deposited film's stress.", "gpa": 8.6}, "thermal_conductivity": {"method": "Calculated by the harmonic theory of Allen and Feldman, in r²SCAN+rVV10 without spin, by our plane-wave PAW DFT code. That relaxed the cell's atoms again at its volume, to 0.003 eV/Å, and found its force constants by perturbation theory, at 500 eV and the k-point (¼, ¼, ¼). They were interpolated to 4×4×4 wavevectors. The long-ranged forces of the Born charges are left out in this cell, and the levels there are smeared by 0.05 eV. A mode's diffusivity sums its couplings to the others by the heat flux, and we gave that sum's delta function a Gaussian's standard deviation of 2.5 meV, which is four spacings of the lower half of the modes. The modes have Bose–Einstein statistics, and the structure is frozen at every temperature. Anharmonicity, the long free paths of sound waves, any electrons' heat and a film's interfaces are left out.", "known_error": "It failed its check, and can read far too low. For 17 films of silicon nitride, silicon and carbon at room temperature, it gave a median 0.7 of the measured value, and 0.4 to 1.0 for eight in ten. It told them apart no better than one constant does. Hydrogenated silicon came out at a third of the measured value, and a bulk diamond-like carbon at under a tenth. Three carbon films read 0.8 to 1.5 at room temperature, and 0.4 to 0.9 at 100 K.", "cautions": ["Some of these results are doubtful; see the notes after them."], "at_300_k_w_per_m_k": 1.63, "along_x_y_and_z_at_300_k_w_per_m_k": [1.44, 1.95, 1.5], "by_temperature_w_per_m_k": {"100 K": 0.441, "150 K": 0.791, "200 K": 1.12, "250 K": 1.4, "300 K": 1.63, "400 K": 1.97, "500 K": 2.19, "600 K": 2.33}, "notes_on_the_results": {"cautions": ["In this cell, halving or doubling the Gaussian changes the value at 100 K by 22%.", "Its response to a field was very uneven, or off by over 10% by the program's estimate, so it was run again without the field."]}}, "notes_on_the_results": {"caution": ["Some or all of this glass's cells have partly unmixed, into domains about as wide as a cell. So the values can depend on the cell's size, and needn't be a uniform glass's."]}, "run_times": ["r²SCAN+rVV10 relaxation, perturbation theory with a field and Allen–Feldman sums in our DFT code (100 atoms): 445 s on 16 vCPUs (AMD EPYC).", "r²SCAN+rVV10 relaxation, perturbation theory and Allen–Feldman sums in our DFT code (100 atoms): 336 s on 16 vCPUs (AMD EPYC)."]}